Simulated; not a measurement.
{"formula": "EuYGe2O7", "space_group": "C2", "property": "relaxed structure and formation energy", "method": {"name": "r²SCAN", "program": "dft", "known_error": "On oxides and halides in our tests, it missed measured formation enthalpies by 0.07 eV per atom and volumes by 1% on average. Its competing phases and elements may have used any of our builds. Put on one zero, their energies agreed within 0.13 meV per atom in nine of ten, but about one magnetic run in fifty ended in another state."}, "notes": ["A learned potential took the relaxation's first steps, and DFT finished it. No distortion of lower symmetry was looked for, except any that an order of spins or orbitals brings, so the crystal may be unstable against one.", "The hull is built from a list of measured and predicted phases of these elements, in the same method. Most of those were relaxed by a learned potential and then loosely by DFT, which in a few left the potential's cell as it was.", "In our tests the cohesive energies of 22 transition metals missed by 0.4 eV per atom on average, and a compound carries its elements' errors in proportion.", "A label such as O1 counts that element's sites, in the structure's order.", "Our list of phases has no other structure of this formula, so none was compared.", "r²SCAN puts Eu's filled 4f levels too high, which narrows the gap of a compound of divalent Eu or closes it, and its volume can be 5% too small. It also binds trivalent Eu too weakly, by about 0.6 eV for each Eu atom beyond its usual error, in our test against measurement.", "Beside the open 4f shell of trivalent Ce, Eu or Yb, the gap in r²SCAN usually opens at the 4f levels, and was 4 to 8 times too narrow in our tests on five oxides.", "r²SCAN can choose the wrong magnetic order, or give one to a crystal that really has none."], "caution": "Some of these results are doubtful; see the notes after them.", "values": {"formation_energy_eV_per_atom": -2.656, "energy_above_hull_meV_per_atom": 28, "cohesive_energy_eV_per_atom": 5.74, "band_gap_eV": 0.63, "gap_is_direct": false, "least_direct_gap_eV": 0.69, "density_g_per_cm3": 5.23, "volume_Å3_per_atom": 14.38, "magnetic_order": "ferromagnetic", "kind_of_order_is_decided_in_this_method": false, "net_moment_μB_per_formula_unit": 6.0, "dimensions_of_bonding": 3, "is_polar": true, "nearest_neighbours_Å": {"Ge–O": 1.75, "Y–O": 2.24, "Eu–O": 2.3}, "neighbours": {"Eu": "6 O (4 at 2.30 and 2 at 2.44 Å)", "Y": "6 O (2 at 2.24, 2 at 2.27 and 2 at 2.28 Å)", "Ge": "4 O (3 at 1.75 and 1 at 1.76 Å) [GeO₄ tetrahedron, angles 101 to 113°]", "O1": "2 Ge at 1.76 Å (159° apart)", "O2, O3 and O4": "1 Ge at 1.75 Å, 1 Y at 2.24 to 2.28 Å and 1 Eu at 2.30 to 2.44 Å"}, "shortest_distances_of_other_pairs_Å": {"Ge–Ge": 3.46, "Y–Ge": 3.55, "Eu–Y": 3.6, "Eu–Ge": 3.6}, "lowest_mixture_of_other_formulas": [{"formula": "Eu2Ge2O7", "space_group": "Fd-3m", "share_of_atoms": 0.5, "formation_energy_eV_per_atom": -2.515, "structure_is_by_analogy": true}, {"formula": "Y2Ge2O7", "space_group": "Fd-3m", "share_of_atoms": 0.5, "formation_energy_eV_per_atom": -2.854, "structure_is_from": "the Materials Project"}], "energy_above_that_mixture_meV_per_atom": 28}, "structure": {"cell": {"a": 7.083, "b": 9.267, "c": 4.928, "beta": 102.06}, "sites": [["Eu", "2a", 0, 0, 0], ["Y", "2a", 0, 0.6114, 0], ["Ge", "4c", 0.2238, 0.2998, 0.4105], ["O", "2b", 0, 0.2655, 0.5], ["O", "4c", 0.1072, 0.8045, 0.276], ["O", "4c", 0.226, 0.4577, 0.2173], ["O", "4c", 0.2508, 0.6469, 0.7878]], "relaxed_in": "r²SCAN", "before_relaxation": {"source": "a calculated one from the Alexandria database", "space_group": "C2", "cell": {"a": 7.157, "b": 9.367, "c": 5.007, "beta": 102.02}, "sites": [["Eu", "2a", 0, 0, 0], ["Y", "2a", 0, 0.6108, 0], ["Ge", "4c", 0.2222, 0.2986, 0.4099], ["O", "2b", 0, 0.256, 0.5], ["O", "4c", 0.1086, 0.8046, 0.2775], ["O", "4c", 0.2205, 0.4562, 0.2173], ["O", "4c", 0.2478, 0.6461, 0.7866]]}}, "notes_on_the_results": {"notes": ["The lowest orders that were compared lie within 1 meV per magnetic atom of each other, so in this method the crystal would order only below about 10 K, if at all, unless other pairs of spins couple more strongly.", "Through its 6 O, Eu shares edges with 3 Y, and corners with 6 Ge. Through its 6 O, Y shares edges with 3 Eu, and corners with 6 Ge. Through its 4 O, Ge shares corners with 3 Eu, 3 Y and 1 Ge (Ge–O–Ge 159°).", "The formation energy is relative to distorted bcc Eu (antiferromagnetic in r²SCAN), hcp Y (ferromagnetic in r²SCAN, unlike the real metal; the moments lower that metal by about 40 meV per Y atom), diamond Ge and O₂ molecules.", "Its Eu has a moment of about 6 μB, which marks it as trivalent, or nearly so. The real trivalent ion has no moment in its ground state, since its orbital moment, which is left out here, cancels its spin. r²SCAN also puts its one empty majority-spin 4f level at or just above the Fermi level, which closes any real gap or makes it far too narrow.", "The magnetic order is undecided, since the lowest states are too close to rank with confidence.", "The gap depends on the order: in r²SCAN and on the same k-points, another state, with opposed spins and no net moment, has a gap that is 0.06 eV wider.", "The band gap is indirect, from a point near k = (0.3, 0, −0.21) to the zone-boundary point k = (0, 0, 0.5). Both edges of the gap belong to the majority spin. The least direct gap within one spin lies at the zone-boundary point k = (0, 0, 0.5). Here k is in the reciprocal axes of the conventional cell."]}, "run_times": {"relaxation_and_ground_state": ["The learned potential PET-OMat, first guess at the structure, which DFT may not use (11 atoms): 14 s on 4 vCPUs (AMD EPYC).", "r²SCAN single point, 4 runs (11 atoms, spin-polarised): from 15 s (80 k-points, light settings) to 36 s (60 k-points) on 4 vCPUs, summing to 84 s.", "r²SCAN single point, 8 runs (spin-polarised): from 14 s (22 atoms, 40 k-points, light settings) to 39 s (22 atoms, 48 k-points, light settings) on 16 vCPUs, summing to 3.1 min.", "r²SCAN relaxation (11 atoms, 120 k-points, spin-polarised, 6 steps): 20 s on 16 vCPUs (AMD EPYC).", "r²SCAN single point with band energies, 2 runs (11 atoms, 288 k-points, spin-polarised): 25 s (bands at 25 k-points) and 60 s (bands at 223 k-points) on 16 vCPUs.", "Together these used 84 vCPU-minutes."]}}